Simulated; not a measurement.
{"material": "amorphous SiO₂/largely crystalline HfO₂ with an oxide layer of 75% Sc and 25% Mo", "family": "dipole layers between amorphous silica and largely crystalline hafnia", "design": {"dopant": "Sc", "codopant": "Mo", "share": 25}, "added_cations_1e14_per_cm2": {"Mo": 1.81, "Sc": 5.44}, "method": "Learned potentials made this structure. NEP89 quenched the two films, and PET-MAD relaxed them, and then, with every mass set to 25 u, melted the middle of the stack at 5000 K, held it at 3200 K for 4.5 ps, cooled it to 1400 K in 9 ps and then to 100 K, and relaxed it. r²SCAN at 500 eV (PAW, Γ point, dipole correction) then relaxed it for up to 12 steps, towards 0.12 eV/Å. Atoms tagged 0 stayed where the potentials put them, and those tagged 2 moved as one body. The undoped stacks' and crystalline oxides' values were calculated beforehand in the DFT code, with the same PAW files. A threshold shift is the vacuum step of a blank, which is the same stack with a layer of HfO₂, less this stack's.", "check_against_measurements": "This method missed its check: for six elements, differences between mean shifts were 0.32 V off, where 0.25 was allowed and predicting no change gives 0.44. That supports a large change's direction, and not its size. The other quantities are unchecked. No measured shift was compared for Mo. Measured with Sc alone, in other stacks: −0.05 V for a whole film of its oxide, with fixed charge taken out (Adachi et al., ECS Transactions 11(4), 157, 2007).", "limits": "There is no silicon channel, gate metal or fixed charge, and the layer was put at the interface by hand. The potentials have no explicit long-range electrostatics. PET-MAD's energies favour large dipoles more than r²SCAN's do, so it probably exaggerates differences between layers. The slab's free faces can set its gap. The melt's height is fixed by an assumed volume for each oxide, which the added thickness mostly repeats.", "note": "This is one small glass. Its step scatters from glass to glass by 0.6 to 1.2 V, depending on the layer, so only the mean of many is a prediction. A state's shares are as the DFT code divides it among the atoms, and another division would give other shares.", "zero_of_the_shifts": "The blank only adds HfO₂ to HfO₂, which should shift nothing, yet its vacuum step lies 0.26 ± 0.05 V from that of the stack with no layer, for an unknown cause. So the zero of these shifts is unsure by about that much, and those from the blank were mostly more negative than the measured ones. This layer's mean shift is negative from the blank and positive from the stack with no layer, so the calculation doesn't show which way it moves a threshold.", "threshold_shift_of_all_cells_V": {"mean": -0.052, "standard_error": 0.078, "cells": 125, "mean_from_the_stack_with_no_layer": 0.204}, "r2SCAN": {"vacuum_step_hafnia_less_silica_eV": -1.851, "slab_gap_eV": 2.906, "highest_filled_state_shares": {"Si": 0.0, "O": 0.95, "Hf": 0.03, "Sc": 0.01, "Mo": 0.0}, "lowest_empty_state_shares": {"Si": 0.0, "O": 0.34, "Hf": 0.02, "Sc": 0.05, "Mo": 0.59}, "threshold_shift_V": -0.232, "largest_force_left_eV_per_angstrom": 0.108, "dopants": {"Mo": {"effective_coordination_number": 4.17, "oxygen_bond_angstrom": 1.791, "share_of_its_oxygens_on_Si": 0.11, "share_of_its_oxygens_on_Hf": 0.33}, "Sc": {"effective_coordination_number": 4.97, "oxygen_bond_angstrom": 2.092, "share_of_its_oxygens_on_Si": 0.31, "share_of_its_oxygens_on_Hf": 0.62}}, "Si_O_Si_bridges": 41, "oxygens_on_one_Si": 14, "O_O_bonds": 0}, "structure_from_the_learned_potentials": {"cell_angstrom": [10.5, 10.5, 29.0], "elements": "Si Si Si O O Si O Si O O O O O Si O Si O Si O O O Si O O Si O O O O O Si Si Si O Si Si O Si O O O O Si O Si O O O O O Si Si O O O Si Si O O O Si O O Si O O O O O O O O Hf O O O Hf O O O O O O O O O O O Hf Hf O O O O Hf O Hf Hf Hf Hf Hf O O O O Hf O Hf O Hf Hf O O O O Hf O O Hf O Hf Hf Hf O O Hf Hf O Hf Hf O O O O Hf O O O O O O O O O Sc Mo O O O Sc O Sc O O O O Sc Sc O O O Mo O O O Sc O", "tags": "10000010011110101010001000001111110011000001101000111111111011110110100012221221221222211111122111212121121212221121112221122111221221211122122111111111111111111111111", "positions_angstrom": [[4.182, 6.139, 11.867], [4.351, 6.326, 8.769], [2.448, 8.462, 7.92], [2.838, 4.144, 6.08], [7.627, 9.33, 5.222], [5.653, 1.527, 7.67], [5.175, 0.757, 8.979], [7.677, 0.293, 5.917], [6.146, 0.677, 6.35], [2.821, 5.76, 12.67], [9.569, 3.538, 17.387], [3.869, 6.296, 10.299], [4.953, 7.482, 12.374], [7.079, 5.138, 6.023], [7.055, 8.584, 11.176], [1.261, 4.443, 6.33], [1.817, 3.358, 10.167], [0.442, 7.311, 6.271], [4.549, 9.373, 10.656], [1.574, 8.473, 6.537], [0.241, 3.421, 5.529], [9.214, 2.897, 5.845], [8.69, 4.75, 12.822], [8.537, 1.519, 5.186], [8.112, 7.9, 5.852], [5.745, 7.101, 8.611], [7.882, 7.853, 7.473], [10.353, 6.924, 7.722], [9.779, 4.068, 10.191], [5.722, 10.115, 12.91], [0.244, 7.361, 9.275], [9.455, 1.046, 11.17], [8.39, 7.65, 11.068], [0.849, 6.011, 9.977], [7.291, 6.694, 8.462], [4.309, 4.074, 6.759], [1.259, 7.614, 13.994], [8.03, 4.166, 14.214], [3.362, 9.729, 8.268], [4.557, 2.524, 7.071], [8.149, 4.062, 5.461], [8.451, 0.153, 7.335], [8.473, 1.536, 8.203], [9.66, 8.177, 10.166], [3.962, 10.428, 9.595], [7.405, 5.312, 7.614], [1.442, 8.431, 9.18], [3.285, 7.091, 7.834], [7.002, 2.208, 8.273], [9.685, 7.836, 5.418], [5.597, 8.892, 11.81], [9.555, 3.822, 11.783], [7.896, 6.49, 9.959], [5.055, 4.758, 12.05], [6.445, 4.501, 14.2], [1.832, 0.64, 16.895], [1.979, 1.99, 11.068], [9.066, 1.062, 9.616], [7.695, 6.071, 18.206], [4.376, 4.826, 8.193], [5.346, 3.777, 13.29], [8.944, 7.287, 12.533], [2.939, 0.94, 10.31], [0.754, 4.441, 9.544], [0.984, 4.418, 7.95], [0.563, 1.226, 11.286], [8.762, 0.002, 12.153], [9.368, 2.627, 7.443], [7.82, 0.199, 15.259], [7.318, 6.586, 5.288], [1.026, 5.926, 5.692], [5.529, 4.662, 5.833], [0.759, 9.777, 19.585], [3.799, 6.384, 21.991], [6.286, 1.138, 23.751], [3.799, 9.884, 21.993], [6.048, 2.676, 19.524], [6.328, 6.385, 21.794], [1.081, 6.38, 21.815], [5.256, 4.535, 20.153], [6.285, 4.636, 23.748], [3.486, 1.131, 23.811], [5.086, 1.055, 20.266], [8.726, 8.132, 23.814], [1.04, 4.631, 23.771], [6.286, 8.141, 23.744], [9.055, 2.878, 21.999], [5.235, 9.949, 17.958], [6.41, 9.824, 19.688], [2.788, 3.308, 19.844], [4.964, 8.258, 20.14], [10.331, 4.679, 20.225], [2.734, 7.132, 17.441], [6.328, 9.892, 21.79], [2.338, 6.382, 23.394], [5.182, 7.113, 17.908], [1.174, 6.5, 19.692], [0.866, 4.457, 16.952], [10.173, 1.129, 22.294], [7.647, 4.4, 17.222], [7.579, 9.883, 23.379], [2.658, 5.17, 19.728], [1.082, 9.883, 21.813], [2.258, 0.085, 18.393], [7.836, 3.613, 19.215], [2.337, 2.88, 23.394], [4.149, 2.76, 18.514], [10.17, 4.629, 22.297], [2.623, 1.912, 16.306], [7.578, 6.382, 23.381], [2.337, 9.882, 23.395], [9.055, 9.88, 21.997], [10.203, 7.991, 20.16], [2.185, 8.275, 19.756], [6.33, 2.881, 21.791], [9.772, 2.981, 19.377], [1.266, 3.082, 18.599], [7.274, 0.974, 18.919], [7.578, 2.879, 23.38], [3.486, 8.132, 23.81], [4.917, 4.634, 22.275], [4.414, 2.957, 16.456], [9.442, 9.817, 16.171], [1.083, 2.876, 21.812], [3.801, 2.883, 21.995], [6.581, 0.508, 16.866], [2.112, 4.17, 13.516], [7.861, 9.421, 17.439], [4.916, 8.136, 22.273], [4.918, 1.134, 22.274], [2.876, 9.987, 13.235], [1.042, 8.133, 23.771], [8.724, 4.629, 23.812], [4.053, 3.564, 14.332], [10.171, 8.132, 22.296], [10.348, 9.139, 17.952], [10.285, 1.101, 20.106], [0.255, 0.832, 16.679], [1.042, 1.133, 23.771], [8.728, 1.128, 23.813], [0.879, 4.824, 14.979], [9.056, 6.381, 22.002], [3.485, 4.633, 23.809], [8.256, 2.626, 14.469], [7.577, 1.038, 13.383], [1.666, 9.284, 14.304], [2.276, 9.737, 15.993], [6.4, 2.578, 17.232], [0.174, 10.155, 14.242], [4.344, 0.993, 13.565], [0.507, 3.848, 12.459], [9.774, 6.65, 14.205], [0.297, 6.056, 17.914], [5.517, 4.786, 16.805], [2.71, 2.334, 12.512], [5.093, 1.177, 15.483], [3.728, 8.632, 18.507], [8.854, 7.783, 18.386], [8.546, 5.15, 15.421], [9.518, 7.934, 15.605], [8.754, 2.411, 11.83], [4.112, 6.174, 16.729], [4.252, 6.802, 15.168], [2.98, 4.569, 16.72], [5.793, 2.274, 12.868], [6.205, 6.521, 19.664], [7.507, 8.149, 19.787]]}, "structure_after_r2SCAN": {"cell_angstrom": [10.5, 10.5, 29.0], "elements": "Si Si Si O O Si O Si O O O O O Si O Si O Si O O O Si O O Si O O O O O Si Si Si O Si Si O Si O O O O Si O Si O O O O O Si Si O O O Si Si O O O Si O O Si O O O O O O O O Hf O O O Hf O O O O O O O O O O O Hf Hf O O O O Hf O Hf Hf Hf Hf Hf O O O O Hf O Hf O Hf Hf O O O O Hf O O Hf O Hf Hf Hf O O Hf Hf O Hf Hf O O O O Hf O O O O O O O O O Sc Mo O O O Sc O Sc O O O O Sc Sc O O O Mo O O O Sc O", "tags": "10000010011110101010001000001111110011000001101000111111111011110110100012221221221222211111122111212121121212221121112221122111221221211122122111111111111111111111111", "positions_angstrom": [[4.115, 6.156, 11.826], [4.351, 6.326, 8.769], [2.448, 8.462, 7.92], [2.838, 4.144, 6.08], [7.627, 9.33, 5.222], [5.653, 1.527, 7.67], [5.181, 0.756, 8.982], [7.677, 0.293, 5.917], [6.146, 0.677, 6.35], [2.747, 5.76, 12.609], [9.347, 3.54, 17.183], [3.806, 6.343, 10.269], [4.911, 7.476, 12.351], [7.079, 5.138, 6.023], [7.006, 8.566, 11.12], [1.261, 4.443, 6.33], [1.776, 3.341, 10.145], [0.442, 7.311, 6.271], [4.5, 9.354, 10.629], [1.574, 8.473, 6.537], [0.241, 3.421, 5.529], [9.214, 2.897, 5.845], [8.611, 4.753, 12.678], [8.537, 1.519, 5.186], [8.112, 7.9, 5.852], [5.745, 7.101, 8.611], [7.882, 7.853, 7.473], [10.353, 6.924, 7.722], [9.731, 4.046, 10.104], [5.673, 10.115, 12.838], [0.234, 7.363, 9.272], [9.443, 1.012, 11.144], [8.364, 7.663, 11.027], [0.799, 6.003, 9.994], [7.291, 6.694, 8.462], [4.309, 4.074, 6.759], [1.17, 7.61, 13.903], [7.946, 4.206, 14.071], [3.362, 9.729, 8.268], [4.557, 2.524, 7.071], [8.149, 4.062, 5.461], [8.451, 0.153, 7.335], [8.473, 1.536, 8.203], [9.637, 8.196, 10.134], [3.955, 10.435, 9.58], [7.405, 5.312, 7.614], [1.447, 8.417, 9.185], [3.285, 7.091, 7.834], [7.002, 2.208, 8.273], [9.685, 7.836, 5.418], [5.557, 8.873, 11.766], [9.499, 3.806, 11.69], [7.902, 6.473, 9.947], [4.977, 4.766, 11.942], [6.363, 4.543, 14.076], [1.623, 0.702, 16.703], [1.939, 1.978, 11.042], [9.091, 1.042, 9.588], [7.49, 6.078, 17.973], [4.376, 4.826, 8.193], [5.259, 3.796, 13.186], [8.905, 7.297, 12.485], [2.945, 0.955, 10.303], [0.724, 4.44, 9.526], [0.984, 4.418, 7.95], [0.549, 1.175, 11.275], [8.7, -0.019, 12.094], [9.368, 2.627, 7.443], [7.644, 0.227, 15.086], [7.318, 6.586, 5.288], [1.026, 5.926, 5.692], [5.529, 4.662, 5.833], [0.565, 9.791, 19.367], [3.606, 6.383, 21.753], [6.093, 1.137, 23.512], [3.606, 9.883, 21.754], [5.819, 2.7, 19.314], [6.135, 6.384, 21.555], [0.888, 6.379, 21.576], [5.095, 4.571, 19.922], [6.092, 4.634, 23.509], [3.294, 1.129, 23.572], [4.895, 1.047, 20.032], [8.533, 8.131, 23.575], [0.848, 4.63, 23.532], [6.093, 8.14, 23.505], [8.862, 2.876, 21.76], [5.04, 9.956, 17.741], [6.237, 9.816, 19.454], [2.493, 3.259, 19.654], [4.774, 8.269, 19.908], [10.119, 4.668, 19.986], [2.526, 7.161, 17.197], [6.135, 9.89, 21.551], [2.145, 6.38, 23.155], [4.98, 7.137, 17.687], [0.995, 6.515, 19.466], [0.637, 4.449, 16.753], [9.98, 1.128, 22.055], [7.433, 4.405, 17.005], [7.386, 9.881, 23.14], [2.436, 5.124, 19.546], [0.889, 9.881, 21.574], [2.033, 0.192, 18.22], [7.612, 3.627, 18.991], [2.144, 2.879, 23.155], [3.9, 2.771, 18.347], [9.977, 4.628, 22.058], [2.382, 1.983, 16.082], [7.386, 6.381, 23.142], [2.144, 9.88, 23.156], [8.862, 9.879, 21.758], [10.015, 7.979, 19.927], [1.994, 8.291, 19.507], [6.137, 2.879, 21.552], [9.529, 2.972, 19.154], [1.027, 3.056, 18.372], [7.091, 0.992, 18.709], [7.385, 2.877, 23.141], [3.293, 8.13, 23.572], [4.724, 4.633, 22.036], [4.198, 2.969, 16.306], [9.262, 9.838, 15.972], [0.89, 2.874, 21.573], [3.608, 2.882, 21.756], [6.39, 0.523, 16.672], [2.02, 4.188, 13.454], [7.658, 9.436, 17.254], [4.723, 8.134, 22.034], [4.725, 1.133, 22.035], [2.766, 9.977, 13.08], [0.849, 8.132, 23.532], [8.532, 4.627, 23.573], [3.969, 3.637, 14.224], [9.978, 8.131, 22.057], [10.143, 9.179, 17.753], [10.083, 1.101, 19.889], [0.046, 0.874, 16.479], [0.849, 1.132, 23.532], [8.535, 1.127, 23.574], [0.696, 4.902, 14.804], [8.863, 6.38, 21.763], [3.292, 4.632, 23.57], [8.134, 2.67, 14.371], [7.468, 1.072, 13.243], [1.555, 9.292, 14.164], [2.131, 9.796, 15.852], [6.171, 2.586, 17.046], [0.059, 10.156, 14.103], [4.229, 0.964, 13.411], [0.446, 3.821, 12.369], [9.727, 6.644, 14.138], [0.12, 6.059, 17.7], [5.297, 4.796, 16.652], [2.646, 2.329, 12.489], [4.872, 1.176, 15.328], [3.545, 8.642, 18.267], [8.66, 7.784, 18.141], [8.446, 5.189, 15.278], [9.34, 7.94, 15.503], [8.725, 2.384, 11.765], [3.908, 6.189, 16.524], [4.109, 6.806, 14.968], [2.765, 4.59, 16.515], [5.693, 2.291, 12.772], [6.014, 6.523, 19.43], [7.32, 8.137, 19.565]]}, "run_times": ["melt and quench of 2 cells with the learned potential PET-MAD, 64 runs (167 atoms): 2,486 to 5,265 s each on 4 vCPUs (AMD EPYC, Intel Xeon).", "r²SCAN relaxation, 127 runs (167 atoms): 100 to 968 s each on 16 vCPUs (AMD EPYC, Intel Xeon).", "HSE06 single point, 4 runs (167 atoms): 435 to 449 s each on 16 vCPUs (AMD EPYC)."]}